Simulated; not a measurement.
{"formula": "Sc6AsO12", "space_group": "R-3", "property": "plasma frequency and Fermi velocity", "method": {"name": "r²SCAN", "program": "The DFT code and BoltzTraP2 26.3.1", "known_error": "In our tests on 28 metals, its plasma frequencies missed the measured ones by 13% in the median and were mostly too high, most of all in the magnets Fe and FeSn, at 1.7 and 2.6 times the measured."}, "notes": ["BoltzTraP2 interpolated the bands from 444 irreducible k-points. The sums over the Fermi surface are at 300 K, without spin–orbit coupling. The plasma frequency is Drude's, unscreened. All electrons are taken to have one mean free path λ, which isn't calculated. Correlations that make electrons heavier are left out.", "These are the figures of the magnetic order that is given, and can change much with that order.", "The remaining notes are on the crystal's structure and ground state.", "r²SCAN can give a metal moments that are too large, or that the real one lacks, and can choose the wrong order."], "caution": "The crystal's structure or ground state is in some doubt; see the notes after the results.", "structure": {"cell": {"a": 9.1, "c": 8.654}, "sites": [["Sc", "18f", 0.0471, 0.2598, 0.6485], ["As", "3a", 0, 0, 0], ["O", "18f", 0.0319, 0.2208, 0.3989], ["O", "18f", 0.0398, 0.1886, 0.8877]], "relaxed_in": "r²SCAN", "starting_structure": "a calculated one from the Alexandria database"}, "values": {"plasma_frequency_eV": 0.83, "rms_fermi_velocity_1e5_m_per_s": 0.82, "resistivity_times_mean_free_path_1e-16_ohm_m2": 63.5, "lowest_plasma_frequency_eV": 0.65, "highest_plasma_frequency_eV": 0.91, "resistivity_times_mean_free_path_along_best_axis_1e-16_ohm_m2": 52.9, "resistivity_times_mean_free_path_along_worst_axis_1e-16_ohm_m2": 105, "spin_polarisation_of_current_percent": -100}, "ground_state": {"method": "r²SCAN", "program": "dft", "energy_above_hull_meV_per_atom": 63, "magnetic_order": "ferromagnetic"}, "notes_on_the_results": {"notes": ["The plasma frequency is 0.91 eV in the ab plane and 0.65 along c, with a root mean square of 0.83.", "The resistivity times λ is 52.9 × 10⁻¹⁶ Ω m² in the ab plane and 105 along c, with a harmonic mean of 63.5.", "The mean plasma frequency is 0.02 eV for the majority spin and 0.83 eV for the minority spin, which add in squares. In these sums the two spins have 0.00 and 0.43 states per eV and atom. With one relaxation time, the current's spin polarisation is 100%, in favour of the minority spin.", "The remaining notes are on the crystal's structure and ground state.", "The ground state's Fermi level lies about 0.1 eV below a gap of about 4.2 eV, with 1 hole between them for every 19 atoms. The crystal's carriers and moments are those of holes in its anions' p bands. A functional without exact exchange spreads such holes too far, and so can a hybrid on the same symmetric structure. A real crystal would probably trap them, on single anions or in bonds between two, and not be a magnetic metal."]}, "run_times": {"this_property": ["r²SCAN single point with band energies, 5 runs (19 atoms, 540 k-points, spin-polarised): from 29 s (bands at 59 k-points) to 65 s (bands at 444 k-points) on 16 vCPUs (AMD EPYC), summing to 3.9 min.", "BoltzTraP2, band interpolation and Boltzmann transport, 3 runs (19 atoms, 9 bands): from 4 s (59 irreducible k-points) to 6 s (444 irreducible k-points) on 4 vCPUs (Intel Xeon), summing to 14 s.", "Together these used 63 vCPU-minutes."]}}